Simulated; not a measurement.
{"formula": "La2MgPt2Al3", "space_group": "Cm", "property": "optical response and colour of a metal", "method": {"name": "r²SCAN", "program": "dft", "known_error": "In our tests on 21 metals, its reflectance near 633 nm missed the measured one by 4 percentage points in the median, but by 19 to 28 in copper, TiN and AuAl₂, and in an earlier test by 38 in VN."}, "notes": ["The spectrum is that of independent particles, without local fields or spin–orbit coupling. The free electrons' damping isn't calculated, but taken as 0.1 eV. The transitions between bands are smeared by 0.1 eV, and their lifetimes, which would smooth peaks and dips, are left out.", "A reflectance is a flat surface's at normal incidence, and the colour is that of its mirror reflection in daylight. They and ε are means over polarisations. The film is free-standing and has that mean ε, and the sunlight is AM1.5G. The sphere is far smaller than the wavelength, and a value for a range is a mean over photon energy.", "r²SCAN misplaces the f levels of La, so the transitions from or to them are unreliable.", "The lowest plasmon is taken as the first energy at which ε₁ rises through zero with an ε₂ under 2, or under 5 if that zero is sharp. The strongest peak of energy loss can lie far higher. Over 8 eV ε₁ often grazes zero, so the plasmon can be many eV wide, and another zero could have counted. Its energy hasn't been tested against measurement."], "structure": {"cell": {"a": 11.113, "b": 4.284, "c": 7.328, "beta": 89.78}, "sites": [["La", "2a", 0, 0, 0], ["La", "2a", 0.1158, 0, 0.5126], ["Mg", "2a", 0.3957, 0, 0.3154], ["Pt", "2a", 0.2719, 0, 0.0044], ["Pt", "2a", 0.8337, 0, 0.5207], ["Al", "2a", 0.3869, 0, 0.7058], ["Al", "2a", 0.7226, 0, 0.2027], ["Al", "2a", 0.7237, 0, 0.8241]], "relaxed_in": "r²SCAN", "starting_structure": "a calculated one from the Open Quantum Materials Database"}, "values": {"unscreened_plasma_energy_of_free_electrons_eV": 3.32, "least_unscreened_plasma_energy_over_polarisations_eV": 2.76, "polarisation_of_plasmon_and_onset": "in the direction in which the crystal conducts best", "lowest_plasmon_eV": 13.24, "interband_onset_eV": null, "reflectance_percent": {"450 nm": 52, "550 nm": 56, "633 nm": 57, "650 nm": 57}, "permittivity_at_633_nm": {"ε1": -3.2, "ε2": 21}, "interband_ε2": {"0.5 eV": 57, "0.75 eV": 32, "1 eV": 29, "1.25 eV": 26, "1.5 eV": 24, "2 eV": 20, "3 eV": 9.9, "5 eV": 7.1}, "plasmonic_quality_−ε1/ε2_at_633_nm": 0.16, "colour_CIELAB": {"L*": 80, "a*": 0, "b*": 3, "C*": 3}, "sunlight_absorbed_by_an_opaque_piece_percent": 42, "daylight_through_a_10_nm_film_percent": 26, "width_of_hyperbolic_range_eV": 0.0, "absorption_of_a_small_sphere_in_water_um2_per_um3": {"400 to 700 nm": 19, "700 to 1350 nm": 5.6}, "mean_interband_ε2_from_800_to_2500_nm": 31}, "ground_state": {"method": "r²SCAN", "program": "dft", "energy_above_hull_meV_per_atom": 26, "magnetic_order": "none"}, "notes_on_the_results": {"notes": ["The free electrons' plasma energy is 3.32 eV (3.8 along b, 3.3 nearly perpendicular to the bc plane and 2.8 at 6° from c). The plasmon is given for light polarised in the direction in which the crystal conducts best. That polarisation's ε₁ first rises through zero at 1.17 eV, but with an ε₂ of 25 that is too damped to count as a plasmon. The lowest zero that is sharp, or has little loss, is the plasmon at 13.24 eV.", "For light polarised in the direction in which the crystal conducts best, the ε₂ of the transitions between bands is already over 1 at 0.3 eV, the lowest energy that is looked at, so no onset is given. A clear window, in which it stays under 1 just above the plasmon, is looked for only where the plasmon lies under 5 eV.", "At 633 nm, depending on the polarisation, the reflectance runs from 55 to 62%, a contrast of 7 points.", "The absorption of a small sphere of it in water has no strong, clear peak between 0.5 and 5 eV, but rises to 62 μm² per μm³ by 5 eV. The sphere's plasmon needs ε₁ near −3.5 and a small ε₂.", "From 3.41 eV to 6.17 eV, ε₁ is negative for one polarisation and positive for another, and that is the widest of several such stretches. But to count as hyperbolic it has to be larger in size than ε₂ in both, and no such range is 0.05 eV wide. Within that stretch it comes nearest at 3.80 eV, where ε is −1.8 + 9.0i along c and 1.3 + 6.3i along b."]}, "run_times": {"this_property": ["r²SCAN single point with independent-particle optics (8 atoms, 320 k-points, 80-point k-mesh for the optics, 124 bands, k·p interpolation between the k-points): 93 s on 4 vCPUs (AMD EPYC)."]}}